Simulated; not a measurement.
{"step": "Al(CH2CHCH2)(C2H5)2* → Al(C2H5)2* + CH2CHCH2*", "face": "RhAl(110)", "about": "Part of a network of reactions for the thermal atomic layer deposition of RhAl on itself. The slab was cut from the crystal at rev-vdW-DF2's lattice (a = 2.990 Å), and is 6.4 Å thick, with its lowest 50% of atoms held and Al and Rh outermost. In rev-vdW-DF2 it had the lowest surface energy of 8 endings of 5 low-index faces that aren't polar, each in its smallest cell, at chemical potentials midway between those of the film's equilibria with its two neighbouring solids. In rev-vdW-DF2's tests of this slab with Cl, CO and an adatom, a finer k-mesh than the energies' moved an energy of adsorption by up to 0.04 eV (2.3%), a wider cell (where the site was the same) by 0.009 eV (0.5%), and more held layers by 0.06 eV (3.7%), where the percentages are of those energies' mean size.", "method": "Plane-wave PAW DFT in our DFT code. rev-vdW-DF2 made the structures and vibrations, from starts that learned potentials proposed, and r²SCAN+rVV10, optB88-vdW and RPBE are single points on those structures. optB88-vdW is close kin to rev-vdW-DF2, so their agreement shows little, and RPBE has no dispersion, so it binds large fragments too weakly. A star marks what is adsorbed. Each fragment is alone in its cell on a clean face, where a film that grows is crowded and rough. Energies are electronic, with no zero-point energy unless they say so. The slab is Al32Rh32, with its lowest 32 atoms held, in a cell of 1.01 nm² by 25 Å, with a dipole correction. Its k-mesh is 2×2 shifted for structures and 3×3 for energies, which are extrapolated from a Gaussian smearing of 0.2 eV. Each energy had a search for lower electronic states. rev-vdW-DF2's also tested for a magnet, and the other methods have spin only where it found one. Wavenumbers are with the slab held still, so by the reduced mass the stretch of a bond to one of its atoms is too low, by up to about half where that atom is much the lighter. Reactants and products are each at their lowest found, and apart, from runs that aren't among those timed here. Free molecules and solids were relaxed in rev-vdW-DF2 too, in cells and meshes of their own, and each method has one cutoff for them and the slab. Atoms count as bonded within 1.22 times the sum of their covalent radii plus 0.1 Å, and hollows of different stacking aren't told apart.", "search": "The learned potential PET-MAD began 32 scans, and refined the lowest, which it also tried at 24 other places. Another learned potential climbed from 32 copies of the lowest tops. DFT tried 4 of the lowest paths, and a lower one may exist. Moves between sites and conformers are taken to be faster than the step. One calculator jumped between all these structures, which is the likely cause of any warning on its trajectory's energy.", "known_errors": ["Against 15 barriers of small molecules on Ru, Rh, Ir and NiAl, derived from measurements (three are those of functionals that match molecular beams, one of them RPBE), the mean absolute error was 0.41 eV (46% of the mean size) in rev-vdW-DF2, 0.50 (55%) in r²SCAN+rVV10, 0.35 (39%) in optB88-vdW and 0.16 (18%) in RPBE. On average rev-vdW-DF2 put the 7 from the gas 0.56 eV (77%) too low, the 5 splittings on the surface 0.29 eV (31%) too low and the 3 recombinations 0.28 eV (22%) too high. In rev-vdW-DF2, 29 differences between them of over 0.2 eV (0.87 on average) were 58% off, and 86% had the right sign. So rev-vdW-DF2 missed our pass mark (0.2 eV and 25%, with differences under 50% off and 85% right in sign). RPBE met it. Trends between faces are barely tested. No measured case had a halogen, a precursor or a large ligand, or was on Mo or a silicide.", "In all 26 whole reactions that were checked against tabulated enthalpies (of metal halides, carbonyls and RuO₄), all four methods put the way from the gaseous precursor to the film too far uphill, by a mean 1.6 to 1.9 eV a molecule (47% to 57% of the mean size). Their spread doesn't show this error, and how it's shared among the steps is unknown.", "A random 162 steps were searched again on PET-MAD alone, about three times as hard and from another seed. In rev-vdW-DF2 its top was over 0.1 eV lower (about 14% of a typical barrier) in 24, and that much higher in 11. Only 10 of the lower ones were converged saddles that lead to the products, and those were at most 0.5 eV lower.", "As a test of the program alone, VASP made r²SCAN+rVV10 single points on the same structures for 1099 steps of smaller fragments without spin. Its barriers differed from our DFT code's by a mean 0.004 eV (0.6% of their mean size), and by at most 0.03."], "outcome": "The top is a saddle that was converged on DFT's forces, with a negative curvature along its mode. DFT relaxations from its two sides gave the structures before and after it. Those could stop at 0.05 eV/Å, so either may be a shelf and no true minimum.", "top_above_the_reactants_eV": {"rev-vdW-DF2": 0.23, "r²SCAN+rVV10": 0.2, "optB88-vdW": 0.25, "RPBE": 0.27, "range": "0.07 eV, 29% of their mean size (0.05 eV without RPBE)"}, "top_above_the_free_molecule_eV": {"rev-vdW-DF2": -2.13, "r²SCAN+rVV10": -2.48, "optB88-vdW": -2.0, "RPBE": -0.3, "range": "2.18 eV, 126% of their mean size (0.48 eV without RPBE)", "signs": "agree"}, "reaction_energy_eV": {"rev-vdW-DF2": -0.35, "r²SCAN+rVV10": -0.35, "optB88-vdW": -0.3, "RPBE": -0.54, "range": "0.24 eV, 62% of their mean size (0.05 eV without RPBE)", "signs": "agree"}, "rates": {"about": "By transition-state theory, at kT/h over the highest in free energy of the top and the two sides, with no tunnelling, diffusion or count of equivalent paths. Where two fragments meet, a constant is per site, and is to be multiplied by both coverages. The adsorbate's atoms vibrate harmonically on a rigid slab, with imaginary modes and those under 50 cm⁻¹ raised to that, which understates the entropy of what is loosely bound.", "°C": [200, 300, 400], "forward": {"rev-vdW-DF2_zero_point_change_to_the_top_eV": -0.04, "rev-vdW-DF2_prefactor_over_the_top_at_300_°C_per_s": "1.0e+13", "log10_rate_constant_per_s": {"rev-vdW-DF2": [10.9, 11.3, 11.6], "r²SCAN+rVV10": [11.2, 11.5, 11.8], "optB88-vdW": [10.7, 11.1, 11.5], "RPBE": [10.5, 11.0, 11.3], "range": [0.7, 0.5, 0.5], "range_without_RPBE": [0.5, 0.4, 0.3]}}, "backward": {"rev-vdW-DF2_zero_point_change_to_the_top_eV": -0.04, "rev-vdW-DF2_prefactor_over_the_top_at_300_°C_per_s": "1.1e+12", "log10_rate_constant_per_s": {"rev-vdW-DF2": [6.2, 7.3, 8.0], "r²SCAN+rVV10": [6.5, 7.5, 8.2], "optB88-vdW": [6.6, 7.5, 8.2], "RPBE": [3.8, 5.3, 6.3], "range": [2.8, 2.2, 1.9], "range_without_RPBE": [0.4, 0.2, 0.2]}}, "from_the_gas": {"about": "Of an ideal gas that is trapped at every collision, and then either leaves or takes this step, on 15 sites a nm².", "collisions_per_site_and_s_at_10_Pa": [7200.0, 6500.0, 6000.0], "log10_chance_per_collision": {"rev-vdW-DF2": [0.0, 0.0, 0.0], "r²SCAN+rVV10": [0.0, 0.0, 0.0], "optB88-vdW": [0.0, 0.0, 0.0], "RPBE": [-3.7, -4.2, -4.5], "range": [3.7, 4.2, 4.5], "range_without_RPBE": [0.0, 0.0, 0.0]}}}, "in_rev-vdW-DF2": {"apart": {"Al(CH2CHCH2)(C2H5)2*": "Al to 1 Al and 2 Rh; C to 1 Rh (×3); C to 1 Al", "Al(C2H5)2*": "Al to 2 Al and 2 Rh; C to 1 Rh", "CH2CHCH2*": "C to 1 Rh (×3)"}, "along_the_path": {"before": {"eV_against_the_top_on_the_structures_mesh": -0.23, "parting_Al1–C16_Å": 2.13, "bonded": "Al to 1 Al and 2 Rh; C to 1 Rh (×3); C to 1 Al"}, "top": {"eV_against_the_top_on_the_structures_mesh": 0.0, "parting_Al1–C16_Å": 2.97, "bonded": "Al to 2 Al and 2 Rh; C to 1 Rh (×3); C to 1 Al"}, "after": {"eV_against_the_top_on_the_structures_mesh": -0.45, "parting_Al1–C16_Å": 4.36, "bonded": "Al to 2 Al and 2 Rh; C to 1 Rh (×4)"}}, "at_the_top": {"bonds_to_the_slab_Å": {"Al1–Rh(s)": [2.41, 2.54], "Al1–Al(s)": [2.81, 2.96], "C2–Rh(s)": [2.35], "C16–Al(s)": [2.13], "C19–Rh(s)": [2.25], "C21–Rh(s)": [2.24]}, "own_bonds_Å": {"Al1–C2": 2.22, "C2–C5": 1.54, "Al1–C9": 1.99, "C9–C12": 1.53, "C16–C19": 1.48, "C19–C21": 1.41}, "bader_charge_e": 0.07, "bader_charges_e": {"Al1": 1.98, "C2": -0.47, "C5": 0.02, "C9": -0.65, "C12": 0.03, "C16": -0.54, "C19": -0.09, "C21": -0.14}, "work_function_eV": {"clean": 5.05, "with_it": 4.15}, "d_band_centre_of_the_bonded_atoms_when_clean_eV": -1.61, "largest_move_of_a_slab_atom_Å": 0.24, "wavenumbers_cm-1": "96i 48 65 84 88 107 117 145 154 160 169 198 223 267 278 287 287 332 362 435 466 494 524 576 614 753 883 888 901 908 920 937 949 953 972 986 993 1130 1145 1166 1185 1199 1212 1331 1364 1368 1383 1389 1396 1420 1432 1442 1448 1449 2812 2867 2893 2902 2907 2918 2940 2942 2962 2971 2974 2978 2993 3006 3073", "structure_Å": "Al1 0.00 0.00 1.89; C2 1.20 1.80 2.37; H3 1.62 1.01 3.04; H4 2.09 2.42 2.17; C5 0.17 2.65 3.13; H6 0.09 3.65 2.67; H7 0.47 2.78 4.18; H8 -0.85 2.24 3.13; C9 -0.60 -0.58 3.69; H10 -1.52 0.01 3.91; H11 0.13 -0.28 4.46; C12 -0.92 -2.07 3.80; H13 -1.66 -2.39 3.05; H14 -1.33 -2.33 4.80; H15 -0.03 -2.70 3.64; C16 2.52 -1.57 2.00; H17 1.83 -1.37 2.84; H18 2.76 -2.66 2.09; C19 3.76 -0.75 2.03; H20 3.63 0.30 2.31; C21 5.06 -1.28 2.10; H22 5.87 -0.63 2.44; H23 5.19 -2.34 2.37; Al(s) -1.65 1.48 -0.07; Al(s) 1.84 -1.06 0.04; Rh(s) -0.74 -0.98 -0.18; Rh(s) 0.99 1.46 0.05; Rh(s) 4.56 -0.98 -0.06"}}, "notes": ["No barrier was sought between the gas and its adsorbed state."], "run_times": ["a search for a fragment's poses with the learned potential PET-MAD (87 atoms): 840 s on 16 vCPUs (AMD EPYC).", "a search for a step's saddles with the learned potential PET-MAD (87 atoms): 997 s on 16 vCPUs (AMD EPYC).", "rev-vdW-DF2 search for a saddle and its ends in our DFT code, with the learned potential PET-MAD choosing the steps (87 atoms): 780 s on 16 vCPUs (AMD EPYC).", "rev-vdW-DF2 relaxation of a slab in our DFT code (64 atoms): 21 s on 16 vCPUs (AMD EPYC).", "rev-vdW-DF2 single point on a slab in our DFT code, with a search for lower electronic states, 3 runs (64 to 87 atoms): 12 to 215 s each on 16 vCPUs (AMD EPYC).", "r²SCAN+rVV10 single point on a slab in our DFT code, with a search for lower electronic states, 2 runs (64 to 87 atoms): 72 to 111 s each on 16 vCPUs (AMD EPYC).", "optB88-vdW single point on a slab in our DFT code, with a search for lower electronic states, 2 runs (64 to 87 atoms): 21 to 39 s each on 16 vCPUs (AMD EPYC).", "RPBE single point on a slab in our DFT code, with a search for lower electronic states, 2 runs (64 to 87 atoms): 18 to 22 s each on 16 vCPUs (AMD EPYC).", "searches for saddles and their ends with a learned potential, and not DFT (87 atoms): 23 s on one shared H100.", "rev-vdW-DF2 force constants of an adsorbate by finite differences in our DFT code, 4 runs (87 atoms): 351 to 1,344 s each on 16 vCPUs (AMD EPYC, Intel Xeon)."]}